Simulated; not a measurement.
{"formula": "CsLiInBr3", "space_group": "P2_1/m", "property": "band gap", "method": {"name": "HSE06, without phonons or spin–orbit coupling, but for the values that name the coupling", "program": "dft", "known_error": "In our tests on 31 oxides and halides of Zn, Cd, Ga, In, Ge, Sn or Sb, HSE06's gap was nearly always narrower than the measured one, by 0.55 eV on average."}, "notes": ["HSE06's band edges were sought on its k-mesh, at points where the ground state's bands lie at or near their edges, and where its own levels pointed to a narrower gap. So a place that symmetry doesn't fix is usually taken from those bands, and is only rough.", "Coordinates of k are in the reciprocal axes of the conventional cell."], "structure": {"cell": {"a": 10.134, "b": 4.439, "c": 10.238, "beta": 96.77}, "sites": [["Cs", "2e", 0.1937, 0.25, 0.1484], ["Li", "2e", 0.5931, 0.25, 0.0961], ["In", "2e", 0.1814, 0.25, 0.6222], ["Br", "2e", 0.5156, 0.25, 0.8475], ["Br", "2e", 0.8389, 0.25, 0.1349], ["Br", "2e", 0.8898, 0.25, 0.6054]], "relaxed_in": "r²SCAN+rVV10", "starting_structure": "a calculated one from the Alexandria database"}, "values": {"band_gap_eV": 3.67, "gap_type": "indirect", "valence_top_at": "near k = (0, 0.17, 0)", "conduction_bottom_at": "zone-boundary point k = (0.5, 0, −0.5)", "least_direct_gap_eV": 3.7, "least_direct_gap_at": "zone-boundary point k = (0.5, 0, −0.5)", "band_gap_with_spin_orbit_eV": 3.64}, "ground_state": {"method": "r²SCAN+rVV10", "program": "dft", "energy_above_hull_meV_per_atom": 69, "band_gap_eV": 3.2, "magnetic_order": "none"}, "notes_on_the_results": {"notes": ["The gap with spin–orbit coupling is HSE06's, less the 0.03 eV that the coupling takes from the gap in r²SCAN on this structure."]}, "run_times": {"this_property": ["HSE06 single point with band energies (12 atoms, 12 k-points, bands at 6 k-points): 30 s on 16 vCPUs (Intel Xeon).", "r²SCAN single point, 2 runs (12 atoms): 9 s (24 k-points) and 18 s (90 k-points) on 4 vCPUs (Intel Xeon).", "r²SCAN single point with band energies (12 atoms, 24 k-points, bands at 73 k-points): 5 s on 16 vCPUs (AMD EPYC).", "r²SCAN single point with band energies (12 atoms, 24 k-points, bands at 24 k-points): 16 s on 4 vCPUs (Intel Xeon).", "r²SCAN+SOC single point with band energies (12 atoms, 24 k-points, with a search for the band edges over many further k-points): 10 s on 16 vCPUs (Intel Xeon).", "Together these used 15 vCPU-minutes.", "Of these, the runs added for a study of the band edges with spin–orbit coupling (methods run: r²SCAN, r²SCAN+SOC) used 6.9 vCPU-minutes.", "A calculation may also rest on runs that weren't added for it."]}}